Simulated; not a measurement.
{"series": "Permittivity and gap: perovskite SrZrO₃ with 2 M for Sr and 1 Sr vacancy in 8 formula units, in the lowest arrangement found, stress-free", "what_changes": "M", "about": "These values are gathered from the members' own records, and the series may have further members that aren't given here. A pair of members is compared in the methods that have both. The methods disagree on it if two put it in opposite orders, each by more than any stated margin, and it's otherwise too close to tell if one is within that margin. Signs are counted likewise. A percentage is null where the mean size is within the margin. Agreement between methods doesn't show that they're right.", "quantities": [{"quantity": "1000 over the mean static permittivity", "methods_and_checks": ["DFT in VASP at 0 K, in small ordered cells, from structures that the learned potential PET-MAD proposed. Each functional has its own relaxations. A ferroelectric cell's permittivity is that of one frozen domain. So a dopant or strain that makes it more polar can lower it here, and yet raise it at room temperature, by bringing the Curie point nearer. No such permittivity has a check against measurements. Of the checks against measurements that bear on such cells, r²SCAN+rVV10 passed 2 and missed 1, as the members' records say. It missed the check of changes with doping and alloying. A doped cell is one arrangement in one shape of cell, either of which can decide the sign of a change."], "members": [{"member": "Bi", "note": "By formal charges, its ions' shifts give a polarisation in µC/cm² of 10 in r²SCAN+rVV10, 10.4 in PBEsol and 10.6 in the LDA. Its own record lists a doubt.", "r²SCAN+rVV10": 26.0, "PBEsol": 23.6, "LDA": 25.8}, {"member": "Gd", "note": "As the cell repeats, its added Gd atoms form endless rows of sites under 4 Å apart. By formal charges, its ions' shifts give a polarisation in µC/cm² of 12.3 in r²SCAN+rVV10, 13 in PBEsol and 13.2 in the LDA. Its own record lists a doubt.", "r²SCAN+rVV10": 34.9, "PBEsol": 33.2, "LDA": 37.2}, {"member": "La", "note": "As the cell repeats, its added La atoms form endless rows of sites under 4 Å apart. By formal charges, its ions' shifts give a polarisation in µC/cm² of 3.8 in r²SCAN+rVV10, 4.4 in PBEsol and 4.6 in the LDA. Its own record lists a doubt.", "r²SCAN+rVV10": 30.7, "PBEsol": 28.4, "LDA": 31.6}, {"member": "Nd", "note": "As the cell repeats, its added Nd atoms form endless rows of sites under 4 Å apart. By formal charges, its ions' shifts give a polarisation in µC/cm² of 9.9 in r²SCAN+rVV10, 10.7 in PBEsol and 10.7 in the LDA. Its own record lists a doubt.", "r²SCAN+rVV10": 34.4, "PBEsol": 32.4, "LDA": 36.0}, {"member": "Y", "note": "As the cell repeats, its added Y atoms form endless rows of sites under 4 Å apart. By formal charges, its ions' shifts give a polarisation in µC/cm² of 12.9 in r²SCAN+rVV10, 13.4 in PBEsol and 13.6 in the LDA. Its own record lists a doubt.", "r²SCAN+rVV10": 34.9, "PBEsol": 33.0, "LDA": 36.8}], "agreement": {"margin": 0.5, "all methods": {"on_each_member's_sign": {"agree": 5, "disagree": 0}, "on_each_pair's_order": {"agree": 7, "disagree": 0, "too_close_to_tell": 3}}, "PBEsol against r²SCAN+rVV10": {"on_each_member's_sign": {"agree": 5, "disagree": 0}, "on_each_pair's_order": {"agree": 7, "disagree": 0, "too_close_to_tell": 3}, "mean_difference": -2.06, "mean_absolute_difference_as_percent_of_the_mean_size": 6.4, "mean_absolute_difference_in_changes_between_members_as_percent_of_their_mean_size": 8.2}, "LDA against r²SCAN+rVV10": {"on_each_member's_sign": {"agree": 5, "disagree": 0}, "on_each_pair's_order": {"agree": 7, "disagree": 0, "too_close_to_tell": 3}, "mean_difference": 1.3, "mean_absolute_difference_as_percent_of_the_mean_size": 4.3, "mean_absolute_difference_in_changes_between_members_as_percent_of_their_mean_size": 27.3}}}, {"quantity": "the permittivity between fields of ±1 MV/cm along the most polarisable axis", "methods_and_checks": ["DFT in VASP at 0 K, in small ordered cells, from structures that the learned potential PET-MAD proposed. Each functional has its own relaxations. For such cells it has no check against measurements. A doped cell is one arrangement in one shape of cell, either of which can decide the sign of a change."], "members": [{"member": "Bi", "note": "Its own record lists a doubt.", "r²SCAN+rVV10": 46.7, "PBEsol": 51.1, "LDA": 46.1}, {"member": "Gd", "note": "As the cell repeats, its added Gd atoms form endless rows of sites under 4 Å apart. Its own record lists a doubt.", "r²SCAN+rVV10": 31.6, "PBEsol": 32.5, "LDA": 29.1}, {"member": "La", "note": "As the cell repeats, its added La atoms form endless rows of sites under 4 Å apart. Its own record lists a doubt.", "r²SCAN+rVV10": 35.3, "PBEsol": 38.4, "LDA": 35.0}, {"member": "Nd", "note": "As the cell repeats, its added Nd atoms form endless rows of sites under 4 Å apart. Its own record lists a doubt.", "r²SCAN+rVV10": 31.6, "PBEsol": 33.6, "LDA": 30.0}, {"member": "Y", "note": "As the cell repeats, its added Y atoms form endless rows of sites under 4 Å apart. Its own record lists a doubt.", "r²SCAN+rVV10": 31.7, "PBEsol": 33.8, "LDA": 29.9}], "agreement": {"margin": 1.4, "all methods": {"on_each_member's_sign": {"agree": 5, "disagree": 0}, "on_each_pair's_order": {"agree": 7, "disagree": 0, "too_close_to_tell": 3}}, "PBEsol against r²SCAN+rVV10": {"on_each_member's_sign": {"agree": 5, "disagree": 0}, "on_each_pair's_order": {"agree": 7, "disagree": 0, "too_close_to_tell": 3}, "mean_difference": 2.5, "mean_absolute_difference_as_percent_of_the_mean_size": 7.1, "mean_absolute_difference_in_changes_between_members_as_percent_of_their_mean_size": 23.9}, "LDA against r²SCAN+rVV10": {"on_each_member's_sign": {"agree": 5, "disagree": 0}, "on_each_pair's_order": {"agree": 7, "disagree": 0, "too_close_to_tell": 3}, "mean_difference": -1.36, "mean_absolute_difference_as_percent_of_the_mean_size": 3.8, "mean_absolute_difference_in_changes_between_members_as_percent_of_their_mean_size": 16.5}}}, {"quantity": "the gap, in eV", "methods_and_checks": ["DFT in VASP at 0 K, in small ordered cells, from structures that the learned potential PET-MAD proposed. Each functional has its own relaxations, but for the hybrids and any G₀W₀, which are on the r²SCAN+rVV10 structures. Of the checks against measurements that bear on such cells, HSE06 passed 1 and missed none, as the members' records say. A doped cell is one arrangement in one shape of cell, either of which can decide the sign of a change."], "members": [{"member": "Bi", "note": "Its own record lists a doubt.", "r²SCAN+rVV10": 3.97, "PBEsol": 3.45, "LDA": 3.39, "HSE06": 4.81, "dielectric-dependent hybrid": 5.16}, {"member": "Gd", "note": "As the cell repeats, its added Gd atoms form endless rows of sites under 4 Å apart. Its own record lists a doubt.", "r²SCAN+rVV10": 4.37, "PBEsol": 3.81, "LDA": 3.83, "HSE06": 5.45, "dielectric-dependent hybrid": 5.86}, {"member": "La", "note": "As the cell repeats, its added La atoms form endless rows of sites under 4 Å apart. Its own record lists a doubt.", "r²SCAN+rVV10": 4.32, "PBEsol": 3.76, "LDA": 3.78, "HSE06": 5.4, "dielectric-dependent hybrid": 5.79}, {"member": "Nd", "note": "As the cell repeats, its added Nd atoms form endless rows of sites under 4 Å apart. Its own record lists a doubt.", "r²SCAN+rVV10": 4.34, "PBEsol": 3.79, "LDA": 3.81, "HSE06": 5.42, "dielectric-dependent hybrid": 5.82}, {"member": "Y", "note": "As the cell repeats, its added Y atoms form endless rows of sites under 4 Å apart. Its own record lists a doubt.", "r²SCAN+rVV10": 4.37, "PBEsol": 3.81, "LDA": 3.83, "HSE06": 5.46, "dielectric-dependent hybrid": 5.87}], "agreement": {"margin": 0.02, "all methods": {"on_each_member's_sign": {"agree": 5, "disagree": 0}, "on_each_pair's_order": {"agree": 6, "disagree": 0, "too_close_to_tell": 4}}, "PBEsol against r²SCAN+rVV10": {"on_each_member's_sign": {"agree": 5, "disagree": 0}, "on_each_pair's_order": {"agree": 6, "disagree": 0, "too_close_to_tell": 4}, "mean_difference": -0.55, "mean_absolute_difference_as_percent_of_the_mean_size": 12.9, "mean_absolute_difference_in_changes_between_members_as_percent_of_their_mean_size": 10.6}, "LDA against r²SCAN+rVV10": {"on_each_member's_sign": {"agree": 5, "disagree": 0}, "on_each_pair's_order": {"agree": 6, "disagree": 0, "too_close_to_tell": 4}, "mean_difference": -0.546, "mean_absolute_difference_as_percent_of_the_mean_size": 12.8, "mean_absolute_difference_in_changes_between_members_as_percent_of_their_mean_size": 11.8}, "HSE06 against r²SCAN+rVV10": {"on_each_member's_sign": {"agree": 5, "disagree": 0}, "on_each_pair's_order": {"agree": 8, "disagree": 0, "too_close_to_tell": 2}, "mean_difference": 1.03, "mean_absolute_difference_as_percent_of_the_mean_size": 24.2, "mean_absolute_difference_in_changes_between_members_as_percent_of_their_mean_size": 58.8}, "dielectric-dependent hybrid against r²SCAN+rVV10": {"on_each_member's_sign": {"agree": 5, "disagree": 0}, "on_each_pair's_order": {"agree": 8, "disagree": 0, "too_close_to_tell": 2}, "mean_difference": 1.43, "mean_absolute_difference_as_percent_of_the_mean_size": 33.4, "mean_absolute_difference_in_changes_between_members_as_percent_of_their_mean_size": 75.3}}}]}